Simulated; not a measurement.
{"material": "Fe(110) on HfO₂(−111) (baddeleyite structure)", "family": "metal films on oxides and halides", "design": {"metal": "Fe(110)", "substrate": "HfO2(-111)"}, "interface": "Fe(110) on HfO₂(−111) (baddeleyite structure)", "metal_structure": "bcc", "model": "A clean film on a clean face, at 0 K. It is strained to a common cell with at least six of its atoms to a layer, and never to a smaller one or a multiple of that, even where the two lattices match, so it usually meets the face at many different sites. The work of adhesion is the work to part them, or twice the metal's surface energy if that is less. The contact angle follows from it by the Young–Dupré equation.", "method": "r²SCAN+rVV10 with PAW at 450 eV, in the DFT code. The learned potential PET-MAD searched for the face's reconstruction and the film's placing, and DFT relaxed the lowest that it found, with the ceramic's lower half held and the film's outer layers rigid. There is no dipole correction. Each material's crystal and surface energy, and an insulator's band edges, were calculated once beforehand, and aren't among this design's timed runs.", "check_against_measurements": {"summary": "The work of adhesion was compared with published wetting, mostly read at second hand (Harding 1970, Ogino 1973, Li 1992, Gladkikh 2015, and others). Nearly all is of liquid drops, whose works were divided by 0.78, the median ratio of the liquids' measured tensions to the calculated surface energies. On 46 pairs, changes were 0.73 J/m² off, against 0.84 for predicting none, but changes of substrate alone were no better than predicting none, and Fe, Co and Ni on silica came out about 1 J/m² too low. So the least change is supported only for a change of metal. A single contact angle, fitted to all pairs, does better, at 0.60. Pairs that reacted in the laboratory were left out, though some are allowed here, such as Ti on MgO. The angle was not scored, and the height and the barrier are unchecked. Three pairs that were found later, on Y₂O₃ and BaTiO₃, were missed by 0.4 to 0.6 J/m², and leave those figures nearly as they are. Only 16 of the listed crystals were compared, so the rest are unchecked, as are films of Sb, Bi and compounds.", "properties": {"work of adhesion": {"bar": "missed, with an error in a change of 0.73 J/m² where at most 0.45 was allowed, and 73% of signs right where 80% were needed", "least_change_taken_as_resolved": "0.8 J/m²"}}, "failed": {"a work of adhesion's change between two substrates": "an error in a change of 0.68 J/m², against a bar of 0.45 and 0.60 for predicting no change"}}, "warnings": ["PET-MAD has no spin and distorts iron films, so this placing is little better than random. A defect left in the film can lower the work by about 0.25 J/m².", "The pair was screened for reactions by a potential with no spin, which can miss this metal's."], "work_of_adhesion_J_per_m2": 1.69, "work_to_part_J_per_m2": 1.69, "work_to_part_before_sides_relax_J_per_m2": 2.36, "work_to_part_by_PET_MAD_J_per_m2": 1.74, "given_back_as_sides_relax_J_per_m2": {"film": 0.1, "ceramic": 0.56}, "contact_angle_degrees": 114, "metal_surface_energy_J_per_m2": 2.84, "ceramic_surface_energy_mean_of_both_faces_J_per_m2": 1.49, "first_layer_above_highest_ceramic_atom_angstrom": 1.46, "first_layer_to_nearest_ceramic_atom": {"Fe–O": {"least_angstrom": 1.94, "mean_angstrom": 2.39, "film_atoms": 15, "film_atoms_near_the_least": 9, "near_means_within_angstrom": 0.35}, "Fe–Hf": {"least_angstrom": 2.74, "mean_angstrom": 3.04, "film_atoms": 15, "film_atoms_near_the_least": 9, "near_means_within_angstrom": 0.35}}, "in_the_top_angstrom_of_a_cell_of_the_bare_face": "4 O and 1 Hf", "area_angstrom2": 87.3, "film_principal_strains": [0.0193, -0.009], "angle_as_laid_between_film_shortest_in_plane_bond_and_face_shortest_repeat_degrees": 10.1, "k_mesh": [4, 2, 1], "electron_barrier_with_HSE06_edges_eV": 1.9, "ceramic_HSE06_gap_on_its_mesh_eV": 5.71, "barrier_range_over_the_middle_atoms_eV": 0.84, "barrier_definition": "The bulk's HSE06 conduction edge, lined up on the electrostatic potential at the slab's middle atoms, less the slab's r²SCAN+rVV10 Fermi level. The range is the span of those atoms' line-ups. That span is between single sites of a thin, relaxed slab, and isn't the mean's error. In 173 test designs the innermost atoms alone moved the mean by at most about 0.25 eV.", "bulk_HSE06_and_r2SCAN_edges_seconds_on_16_CPUs": 60, "crystals": ["HfO₂ is indexed in P21/c, with a = 5.092 Å, b = 5.184 Å, c = 5.259 Å, β = 99.3°, as DFT relaxed it."], "structure_relaxed_by_PET_MAD": {"cell_angstrom": [[-3.48, 6.513, 0.0], [-9.924, -6.513, 0.0], [0.0, 0.0, 26.764]], "elements": ["O", "O", "O", "O", "O", "O", "Hf", "Hf", "O", "O", "Hf", "Hf", "Hf", "Hf", "O", "O", "Hf", "Hf", "O", "O", "O", "O", "O", "O", "O", "O", "O", "O", "O", "O", "Hf", "Hf", "O", "O", "Hf", "Hf", "Hf", "Hf", "O", "O", "Hf", "Hf", "O", "O", "O", "O", "O", "O", "O", "O", "O", "O", "O", "O", "Hf", "Hf", "O", "O", "Hf", "Hf", "Hf", "Hf", "O", "O", "Hf", "Hf", "O", "O", "O", "O", "O", "O", "Fe", "Fe", "Fe", "Fe", "Fe", "Fe", "Fe", "Fe", "Fe", "Fe", "Fe", "Fe", "Fe", "Fe", "Fe", "Fe", "Fe", "Fe", "Fe", "Fe", "Fe", "Fe", "Fe", "Fe", "Fe", "Fe", "Fe", "Fe", "Fe", "Fe", "Fe", "Fe", "Fe", "Fe", "Fe", "Fe", "Fe", "Fe", "Fe", "Fe", "Fe", "Fe", "Fe", "Fe", "Fe", "Fe", "Fe", "Fe", "Fe", "Fe", "Fe", "Fe", "Fe", "Fe", "Fe", "Fe", "Fe", "Fe", "Fe", "Fe"], "positions_angstrom": [[-4.999, 1.59, 5.5], [-8.221, -4.924, 5.5], [-2.051, 2.442, 5.941], [-8.753, 2.442, 5.941], [-3.516, 5.781, 6.031], [-6.738, -0.733, 6.031], [-9.978, -5.011, 6.378], [-6.756, 1.502, 6.378], [-9.831, -2.896, 6.38], [-6.609, 3.618, 6.38], [-11.821, -2.125, 6.647], [-5.119, -2.125, 6.647], [-8.52, -1.416, 6.925], [-5.298, 5.097, 6.925], [-10.458, -0.54, 6.684], [-3.756, -0.54, 6.684], [-3.646, 1.513, 6.936], [-10.348, 1.513, 6.936], [-3.848, 3.661, 7.434], [-7.07, -2.853, 7.434], [-1.65, 0.548, 7.64], [-8.352, 0.548, 7.64], [-5.585, 1.445, 7.983], [-8.807, -5.068, 7.983], [-11.586, -2.422, 8.615], [-4.884, -2.422, 8.615], [-8.805, -1.725, 8.985], [-5.583, 4.788, 8.985], [-3.37, 1.727, 9.221], [-10.072, 1.727, 9.221], [-3.614, 3.913, 9.527], [-6.836, -2.6, 9.527], [-3.41, 5.942, 9.63], [-6.632, -0.571, 9.63], [-1.874, 0.314, 9.787], [-8.576, 0.314, 9.787], [-5.344, 0.984, 9.957], [-8.566, -5.53, 9.957], [-10.525, -4.641, 10.158], [-7.254, 1.861, 10.082], [-10.318, -2.621, 10.212], [-7.072, 3.869, 10.22], [-10.547, -0.428, 10.565], [-3.826, -0.442, 10.557], [-5.109, 3.003, 10.811], [-8.334, -3.519, 10.757], [-2.335, 3.844, 11.121], [-5.486, -2.856, 11.084], [-8.424, 0.093, 11.85], [-1.642, -0.15, 11.834], [-5.561, 0.668, 12.194], [-8.754, -5.711, 12.172], [-10.088, -2.369, 12.335], [-6.808, 4.153, 12.385], [-10.301, -0.147, 12.672], [-3.601, -0.183, 12.655], [-3.412, 1.839, 12.74], [-10.17, 1.868, 13.331], [-5.379, 2.681, 12.999], [-8.566, -3.683, 12.946], [-2.089, 3.384, 13.089], [-5.285, -3.08, 13.098], [-4.025, 4.196, 13.479], [-7.207, -2.162, 12.883], [-7.072, -0.208, 13.461], [-0.31, -0.184, 13.38], [-10.551, -4.578, 13.739], [-7.373, 1.93, 13.576], [-11.802, -1.091, 13.842], [-5.037, -1.165, 13.976], [-9.027, -0.706, 14.215], [-2.353, -0.135, 14.367], [-7.674, 2.104, 15.503], [-7.003, -0.078, 16.164], [-9.317, 4.469, 15.651], [-10.347, 2.293, 15.385], [-9.677, 0.003, 15.832], [-8.416, -2.112, 15.565], [-12.902, 2.092, 15.456], [-12.212, -0.409, 15.706], [-10.858, -2.43, 15.684], [-14.713, -0.61, 15.886], [-13.467, -2.767, 15.497], [-15.274, 1.711, 15.448], [-17.135, -0.918, 15.662], [-15.847, -3.051, 15.885], [-14.877, -5.174, 15.849], [-7.943, 3.832, 17.306], [-6.555, 1.819, 17.514], [-5.167, -0.391, 17.458], [-10.554, 3.627, 17.362], [-9.112, 1.672, 17.383], [-8.397, -0.825, 17.545], [-12.949, 3.36, 17.398], [-11.496, 1.32, 17.245], [-10.8, -1.065, 17.508], [-13.972, 0.958, 17.36], [-13.232, -1.47, 17.457], [-11.972, -3.522, 17.352], [-16.484, 0.709, 17.259], [-15.673, -1.648, 17.557], [-14.321, -3.708, 17.452], [-8.189, 2.695, 19.245], [-7.029, 0.524, 19.245], [-9.349, 4.866, 19.245], [-10.638, 2.261, 19.245], [-9.478, 0.09, 19.245], [-8.318, -2.082, 19.245], [-13.087, 1.826, 19.245], [-11.927, -0.345, 19.245], [-10.767, -2.516, 19.245], [-14.376, -0.779, 19.245], [-13.216, -2.95, 19.245], [-15.536, 1.392, 19.245], [-16.825, -1.213, 19.245], [-15.664, -3.384, 19.245], [-14.504, -5.555, 19.245], [-7.545, 3.997, 21.264], [-6.385, 1.826, 21.264], [-5.225, -0.345, 21.264], [-9.994, 3.563, 21.264], [-8.834, 1.392, 21.264], [-7.674, -0.779, 21.264], [-12.442, 3.129, 21.264], [-11.282, 0.958, 21.264], [-10.122, -1.213, 21.264], [-13.731, 0.524, 21.264], [-12.571, -1.647, 21.264], [-11.411, -3.818, 21.264], [-16.18, 0.09, 21.264], [-15.02, -2.082, 21.264], [-13.86, -4.253, 21.264]]}, "structure_relaxed_by_DFT": {"cell_angstrom": [[-3.48, 6.513, 0.0], [-9.924, -6.513, 0.0], [0.0, 0.0, 26.764]], "elements": ["O", "O", "O", "O", "O", "O", "Hf", "Hf", "O", "O", "Hf", "Hf", "Hf", "Hf", "O", "O", "Hf", "Hf", "O", "O", "O", "O", "O", "O", "O", "O", "O", "O", "O", "O", "Hf", "Hf", "O", "O", "Hf", "Hf", "Hf", "Hf", "O", "O", "Hf", "Hf", "O", "O", "O", "O", "O", "O", "O", "O", "O", "O", "O", "O", "Hf", "Hf", "O", "O", "Hf", "Hf", "Hf", "Hf", "O", "O", "Hf", "Hf", "O", "O", "O", "O", "O", "O", "Fe", "Fe", "Fe", "Fe", "Fe", "Fe", "Fe", "Fe", "Fe", "Fe", "Fe", "Fe", "Fe", "Fe", "Fe", "Fe", "Fe", "Fe", "Fe", "Fe", "Fe", "Fe", "Fe", "Fe", "Fe", "Fe", "Fe", "Fe", "Fe", "Fe", "Fe", "Fe", "Fe", "Fe", "Fe", "Fe", "Fe", "Fe", "Fe", "Fe", "Fe", "Fe", "Fe", "Fe", "Fe", "Fe", "Fe", "Fe", "Fe", "Fe", "Fe", "Fe", "Fe", "Fe", "Fe", "Fe", "Fe", "Fe", "Fe", "Fe"], "positions_angstrom": [[-4.999, 1.59, 5.5], [-8.221, -4.924, 5.5], [-2.051, 2.442, 5.941], [-8.753, 2.442, 5.941], [-3.516, 5.781, 6.031], [-6.738, -0.733, 6.031], [-9.978, -5.011, 6.378], [-6.756, 1.502, 6.378], [-9.831, -2.896, 6.38], [-6.609, 3.618, 6.38], [-11.821, -2.125, 6.647], [-5.119, -2.125, 6.647], [-8.52, -1.416, 6.925], [-5.298, 5.097, 6.925], [-10.458, -0.54, 6.684], [-3.756, -0.54, 6.684], [-3.646, 1.513, 6.936], [-10.348, 1.513, 6.936], [-3.848, 3.661, 7.434], [-7.07, -2.853, 7.434], [-1.65, 0.548, 7.64], [-8.352, 0.548, 7.64], [-5.585, 1.445, 7.983], [-8.807, -5.068, 7.983], [-11.586, -2.422, 8.615], [-4.884, -2.422, 8.615], [-8.805, -1.725, 8.985], [-5.583, 4.788, 8.985], [-3.37, 1.727, 9.221], [-10.072, 1.727, 9.221], [-3.614, 3.913, 9.527], [-6.836, -2.6, 9.527], [-3.41, 5.942, 9.63], [-6.632, -0.571, 9.63], [-1.874, 0.314, 9.787], [-8.576, 0.314, 9.787], [-5.344, 0.984, 9.957], [-8.566, -5.53, 9.957], [-10.525, -4.64, 10.143], [-7.294, 1.87, 10.132], [-10.312, -2.618, 10.222], [-7.094, 3.886, 10.245], [-10.548, -0.44, 10.508], [-3.835, -0.439, 10.517], [-5.112, 3.015, 10.78], [-8.342, -3.514, 10.758], [-2.329, 3.83, 11.124], [-5.539, -2.69, 11.14], [-8.382, -0.206, 11.748], [-1.661, -0.202, 11.779], [-5.538, 0.721, 12.113], [-8.782, -5.858, 12.124], [-10.055, -2.386, 12.334], [-6.823, 4.119, 12.384], [-10.309, -0.203, 12.656], [-3.596, -0.2, 12.642], [-3.409, 1.828, 12.833], [-10.128, 1.824, 12.765], [-5.394, 2.69, 12.98], [-8.612, -3.83, 12.92], [-2.046, 3.354, 13.092], [-5.3, -3.175, 13.164], [-4.035, 4.194, 13.437], [-7.316, -2.299, 13.365], [-7.038, -0.233, 13.267], [-0.345, -0.232, 13.352], [-10.543, -4.615, 13.512], [-7.347, 1.87, 13.54], [-11.759, -1.144, 13.897], [-5.119, -1.119, 13.8], [-8.989, -0.333, 14.264], [-2.355, -0.222, 14.312], [-8.548, 2.868, 15.972], [-7.344, 0.776, 15.801], [-9.626, 5.037, 15.731], [-10.995, 2.522, 15.764], [-9.805, 0.441, 15.844], [-8.713, -1.852, 15.655], [-13.464, 2.154, 15.579], [-12.267, 0.011, 15.765], [-11.247, -2.233, 15.78], [-14.694, -0.522, 15.947], [-13.726, -2.733, 15.612], [-15.942, 1.635, 15.69], [-17.125, -1.102, 15.695], [-16.051, -3.3, 15.913], [-14.885, -5.382, 15.856], [-7.897, 4.244, 17.804], [-6.747, 2.028, 17.844], [-5.593, -0.137, 17.782], [-10.373, 3.804, 17.783], [-9.216, 1.614, 17.854], [-8.054, -0.57, 17.764], [-12.832, 3.391, 17.724], [-11.665, 1.224, 17.773], [-10.513, -0.967, 17.768], [-14.08, 0.816, 17.778], [-12.957, -1.407, 17.748], [-11.802, -3.574, 17.726], [-16.539, 0.312, 17.763], [-15.38, -1.873, 17.807], [-14.212, -4.027, 17.773], [-8.562, 2.932, 19.791], [-7.402, 0.761, 19.791], [-9.722, 5.103, 19.791], [-11.011, 2.498, 19.791], [-9.851, 0.327, 19.791], [-8.691, -1.844, 19.791], [-13.46, 2.064, 19.791], [-12.3, -0.107, 19.791], [-11.14, -2.278, 19.791], [-14.749, -0.542, 19.791], [-13.589, -2.713, 19.791], [-15.909, 1.63, 19.791], [-17.198, -0.976, 19.791], [-16.038, -3.147, 19.791], [-14.878, -5.318, 19.791], [-7.918, 4.235, 21.81], [-6.758, 2.064, 21.81], [-5.598, -0.107, 21.81], [-10.367, 3.801, 21.81], [-9.207, 1.63, 21.81], [-8.047, -0.542, 21.81], [-12.816, 3.366, 21.81], [-11.656, 1.195, 21.81], [-10.495, -0.976, 21.81], [-14.104, 0.761, 21.81], [-12.944, -1.41, 21.81], [-11.784, -3.581, 21.81], [-16.553, 0.327, 21.81], [-15.393, -1.844, 21.81], [-14.233, -4.015, 21.81]]}, "run_times": ["search of a film's placings with PET-MAD (132 atoms): 217 s on 16 vCPUs (AMD EPYC).", "r²SCAN+rVV10 relaxation of a slab, 2 runs (132 atoms): 213 to 5,009 s each on 60 vCPUs (AMD EPYC).", "r²SCAN+rVV10 relaxation of a slab, 5 runs (60 to 72 atoms): 39 to 363 s each on 16 vCPUs (AMD EPYC).", "r²SCAN+rVV10 levels of a slab (132 atoms): 165 s on 60 vCPUs (AMD EPYC)."]}